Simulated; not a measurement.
{"formula": "Sr3Sc2O6", "space_group": "I4/mmm", "property": "point defect", "of": {"defect": "N on O's site", "site": ["O", "4e", 0, 0, 0.3013]}, "method": {"name": "HSE06 supercell at one k-point, with the atoms held where r²SCAN left them after a search in PBEsol, and corrected for its size", "program": "VASP 6.6.1, with our DFT code for the band gap and the permittivities, and pydefect 0.10.1 for the correction"}, "notes": ["Only the nearest neighbours are listed, so longer bonds may be left out.", "The remaining notes are on the crystal's structure and ground state.", "The gap in r²SCAN is typically 20 to 30% too narrow, by our tests."], "caution": "Some of these results are doubtful; see the notes after them.", "values": {"host_band_gap_eV": 4.04, "stable_charges": [2, 1, 0, -1], "transition_levels": [{"charges": "+2/+1", "above_valence_band_eV": 1.24, "below_conduction_band_eV": 2.8}, {"charges": "+1/0", "above_valence_band_eV": 1.29, "below_conduction_band_eV": 2.76}, {"charges": "0/-1", "above_valence_band_eV": 1.65, "below_conduction_band_eV": 2.4}]}, "structure": {"cell": {"a": 4.056, "c": 20.066}, "sites": [["Sr", "2a", 0, 0, 0], ["Sr", "4e", 0, 0, 0.1811], ["Sc", "4e", 0, 0, 0.3986], ["O", "4e", 0, 0, 0.3013], ["O", "8g", 0, 0.5, 0.0826]], "relaxed_in": "r²SCAN", "starting_structure": "a calculated one, made by putting other elements into a structure from the Materials Project or the Crystallography Open Database and relaxing it with the learned potential PET-OMat"}, "ground_state": {"method": "r²SCAN", "program": "our DFT code", "energy_above_hull_meV_per_atom": 35, "magnetic_order": "none"}, "notes_on_the_results": {"notes": ["Charges from +3 to −1 were calculated, in a supercell of 99 atoms whose images lie 12.2 Å apart. There, at one mean-value k-point, away from Γ, VASP relaxed 17 defect structures with PBEsol, and then, with r²SCAN, the best at each charge that the defect held. A relaxation stops, often at its first step in the second functional, once it is predicted to gain under 4 meV more in the first or 8 meV in the second, and that gain is counted. One that runs out of steps may have up to 50 meV left. The size correction (after Kumagai and Oba) uses a static permittivity of 14 to 30 by axis. Of two sites it is on the one that is lowest at a charge of −1, by 0.17 eV in PBEsol. Its other charges were started only there, and on another site its levels may differ.", "VASP then ran HSE06 on five of the defect's structures and on the perfect cell, with the atoms held. Those are the states that were stable in r²SCAN or might become so, and the hybrid hasn't tested any other charge. The valence-band top is the perfect cell's highest level, moved by r²SCAN's step from its k-point to the true top, and the gap of 4.0 eV is HSE06's by our DFT code.", "As the Fermi level rises through the gap, the defect's charge goes from +2 to +1, then 0, then −1. (+2/+1) lies 1.24 eV above the valence-band top and 2.80 eV below the conduction-band bottom. (+1/0) lies 1.29 eV above the valence-band top and 2.76 eV below the conduction-band bottom. (0/−1) lies 1.65 eV above the valence-band top and 2.40 eV below the conduction-band bottom.", "Counting from the valence-band top, the study from r²SCAN's energies, in the same gap, has (+2/0) at 1.14 eV; (0/−1) at 1.60 eV.", "At a charge of −1, it has 1 Sc at 1.98 Å and 1 Sr at 2.45 Å, where O had 1 Sc at 1.95 Å and 1 Sr at 2.41 Å. At a charge of 0, with one unpaired electron and 83% of the atoms' spin on one N, it has 1 Sc at 2.06 Å and 1 Sr at 2.48 Å, where O had 1 Sc at 1.95 Å and 1 Sr at 2.41 Å. At a charge of +1, it has 1 O at 1.55 Å, 1 Sc at 2.05 Å and 1 Sr at 2.53 Å, where O had 1 Sc at 1.95 Å and 1 Sr at 2.41 Å, and lies 0.8 Å off the site, and one O atom has moved 1.2 Å towards the defect's site. At a charge of +2, with one unpaired electron and 89% of the atoms' spin on one N and one O, it has 1 O at 1.39 Å and 1 Sc at 2.14 Å, where O had 1 Sc at 1.95 Å and 1 Sr at 2.41 Å (of which 1 Sr is now 2.66 Å away), and lies 0.9 Å off the site, and one O atom has moved 1.3 Å towards the defect's site.", "The charge +1 is stable by only 0.03 eV, which is within this method's error, so it may not be stable at all. HSE06 often makes so wide a gap too narrow, by a few tenths of an eV or, in the widest, by over 2 eV, so levels may lie further from one edge or both than is given, and one just inside the true gap may be missed."], "on_the_method": {"known_error": "Only two deep acceptors' levels were checked, which were 0.06 and 0.13 eV deeper than measured."}}, "run_times": {"this_property": ["Our DFT code, r²SCAN single point (11 atoms, 64 k-points): 7 s on 4 vCPUs (AMD EPYC).", "Our DFT code, HSE06 single point with band energies (11 atoms, 49 k-points, bands at 2 k-points): 30 s on 16 vCPUs (AMD EPYC).", "Our DFT code, r²SCAN single point with band energies (11 atoms, 147 k-points, bands at 4 k-points): 10 s on 4 vCPUs (AMD EPYC).", "Our DFT code, r²SCAN DFPT Γ-point phonons, permittivity and Born charges with their ground state (11 atoms, 64 k-points, further k-points of its own for the field's response): 15 s on 16 vCPUs (AMD EPYC).", "pydefect, finite-size charge corrections, 22 runs: 2 to 4 s each on 4 vCPUs, summing to 50 s.", "Its runs, timed or not, include those on the perfect crystal, and the semilocal search for the defect's structures."]}}